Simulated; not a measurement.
{"formula": "La2Pt4Zn3Ge", "space_group": "P-4m2", "property": "Bader charges", "method": {"name": "r²SCAN, with Bader's analysis of the density", "program": "our DFT code", "known_error": "In our tests on over 100 crystals, our DFT code's and VASP's mean charges of an element differed by 0.01 e in the median, and by about 0.3 e at most, in perchlorates, where our DFT code's match a calculation with all the electrons."}, "notes": ["Sites are numbered by element in the order of the structure's list, and are given only where an element's atoms differ by 0.05 e or more.", "A Bader charge is not an oxidation state: in a salt it's usually smaller, and in an alloy it also counts how the atoms share the space.", "Our own script averages the atoms' charges, and gives any maximum of the density on a bond between two like atoms of a non-metal or metalloid to those atoms.", "Electrons between the atoms, as in an electride, count as an atom's unless the density has a maximum there.", "The values leave out spin–orbit coupling."], "structure": {"cell": {"a": 4.48, "c": 9.687}, "sites": [["La", "2g", 0, 0.5, 0.2406], ["Pt", "1a", 0, 0, 0], ["Pt", "1b", 0.5, 0.5, 0], ["Pt", "2g", 0, 0.5, 0.6191], ["Zn", "1c", 0.5, 0.5, 0.5], ["Zn", "2g", 0, 0.5, 0.8757], ["Ge", "1d", 0, 0, 0.5]], "relaxed_in": "r²SCAN", "starting_structure": "a calculated one from the Alexandria database"}, "values": {"mean_charges_e": {"La": 1.71, "Pt": -1.17, "Zn": 0.36, "Ge": 0.19}, "charges_of_unlike_sites_e": {"Pt1": -1.0, "Pt2": -1.01, "Pt3": -1.33}, "mean_basin_volumes_Å3": {"La": 21.3, "Pt": 24.1, "Zn": 13.1, "Ge": 16.4}}, "ground_state": {"method": "r²SCAN", "program": "our DFT code", "energy_above_hull_meV_per_atom": 40, "magnetic_order": "none"}, "run_times": {"this_property": ["Our DFT code, r²SCAN single point with Bader charges (10 atoms, 486 k-points): 53 s on 4 vCPUs (AMD EPYC)."]}}